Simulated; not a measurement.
{"formula": "LaAg2Al", "space_group": "Pnma", "property": "plasma frequency and Fermi velocity", "method": {"name": "r²SCAN", "program": "The DFT code and BoltzTraP2 26.3.1", "known_error": "In our tests on 28 metals, its plasma frequencies missed the measured ones by 13% in the median and were mostly too high, most of all in the magnets Fe and FeSn, at 1.7 and 2.6 times the measured."}, "notes": ["BoltzTraP2 interpolated the bands from 714 irreducible k-points. The sums over the Fermi surface are at 300 K, without spin–orbit coupling. The plasma frequency is Drude's, unscreened. All electrons are taken to have one mean free path λ, which isn't calculated. Correlations that make electrons heavier are left out."], "values": {"plasma_frequency_eV": 2.3, "rms_fermi_velocity_1e5_m_per_s": 2.84, "resistivity_times_mean_free_path_1e-16_ohm_m2": 28.5, "lowest_plasma_frequency_eV": 2.25, "highest_plasma_frequency_eV": 2.35, "resistivity_times_mean_free_path_along_best_axis_1e-16_ohm_m2": 26.7, "resistivity_times_mean_free_path_along_worst_axis_1e-16_ohm_m2": 31.7}, "structure": {"cell": {"a": 8.62, "b": 7.095, "c": 5.84}, "sites": [["La", "4c", 0.056, 0.25, 0.1529], ["Ag", "8d", 0.1752, 0.0521, 0.6142], ["Al", "4c", 0.3864, 0.25, 0.8456]], "relaxed_in": "r²SCAN", "starting_structure": "a calculated one from the Alexandria database"}, "ground_state": {"method": "r²SCAN", "program": "dft", "energy_above_hull_meV_per_atom": 43, "magnetic_order": "none"}, "notes_on_the_results": {"notes": ["The plasma frequency is 2.35 eV along c, 2.31 along a and 2.25 along b, with a root mean square of 2.30. On their own k-mesh, these sums have 0.56 states per eV and atom at the Fermi level.", "The resistivity times λ is 26.7 × 10⁻¹⁶ Ω m² along c, 27.6 along b and 31.7 along a, with a harmonic mean of 28.5."]}, "run_times": {"this_property": ["r²SCAN single point with band energies, 7 runs (16 atoms, 120 k-points): from 14 s (bands at 45 k-points) to 70 s (bands at 714 k-points) on 16 vCPUs (AMD EPYC), summing to 3.6 min.", "BoltzTraP2, band interpolation and Boltzmann transport, 4 runs (16 atoms, 8 bands): from 2 s (270 irreducible k-points) to 4 s (714 irreducible k-points) on 4 vCPUs (AMD EPYC), summing to 13 s.", "Together these used 59 vCPU-minutes."]}}